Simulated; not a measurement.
{"formula": "BaMg2ZnGe", "space_group": "I4mm", "property": "relaxed structure and formation energy", "method": {"name": "r²SCAN", "program": "dft", "known_error": "On alloys and other crystals with few anions or none in our tests, it missed measured formation enthalpies by 0.05 eV per atom and volumes by 1.5% on average. Its competing phases and elements may have used any of our builds. Put on one zero, their energies agreed within 0.13 meV per atom in nine of ten, but about one magnetic run in fifty ended in another state."}, "notes": ["A learned potential took the relaxation's first steps, and DFT finished it. No distortion of lower symmetry was looked for, except any that an order of spins or orbitals brings, so the crystal may be unstable against one.", "The hull is built from a list of measured and predicted phases of these elements, in the same method. Most of those were relaxed by a learned potential and then loosely by DFT, which in a few left the potential's cell as it was.", "The states at the Fermi level are averaged over about 0.1 eV.", "Our list of phases has no other structure of this formula, so none was compared."], "values": {"formation_energy_eV_per_atom": -0.393, "energy_above_hull_meV_per_atom": 42, "cohesive_energy_eV_per_atom": 2.56, "band_gap_eV": 0.0, "states_at_fermi_level_per_eV_per_atom": 0.37, "unenhanced_sommerfeld_coefficient_mJ_per_K2_per_mol_of_atoms": 0.86, "density_g_per_cm3": 4.27, "volume_Å3_per_atom": 25.18, "magnetic_order": "none", "dimensions_of_bonding": 3, "is_polar": true, "nearest_neighbours_Å": {"Zn–Ge": 2.59, "Mg–Ge": 2.81, "Ba–Ge": 3.49}, "neighbours": {"Ba": "4 Ge at 3.49 Å, 4 Zn at 3.51 Å and 8 Mg (4 at 3.69 and 4 at 3.83 Å)", "Mg": "2 Ge at 2.81 Å, 2 Zn at 2.88 Å, 4 Mg at 3.25 Å and 4 Ba (2 at 3.69 and 2 at 3.83 Å)", "Zn": "1 Ge at 2.59 Å, 4 Mg at 2.88 Å and 4 Ba at 3.51 Å", "Ge": "1 Zn at 2.59 Å, 4 Mg at 2.81 Å and 4 Ba at 3.49 Å"}, "lowest_mixture_of_other_formulas": [{"formula": "BaMgGe", "space_group": "P4/nmm", "share_of_atoms": 0.543, "formation_energy_eV_per_atom": -0.643, "structure_is_from": "the Materials Project"}, {"formula": "MgZn2", "space_group": "P6_3/mmc", "share_of_atoms": 0.267, "formation_energy_eV_per_atom": -0.165, "structure_is_from": "the Materials Project"}, {"formula": "BaMg9Zn2", "space_group": "I4_1/amd", "share_of_atoms": 0.133, "formation_energy_eV_per_atom": -0.113, "structure_is_from": "Alexandria"}, {"formula": "Ba5Mg19Ge12", "space_group": "P-62m", "share_of_atoms": 0.057, "formation_energy_eV_per_atom": -0.485, "structure_is_by_analogy": true}], "energy_above_that_mixture_meV_per_atom": 42}, "structure": {"cell": {"a": 4.603, "c": 11.886}, "sites": [["Ba", "2a", 0, 0, 0], ["Mg", "4b", 0, 0.5, 0.2426], ["Zn", "2a", 0, 0, 0.3886], ["Ge", "2a", 0, 0, 0.6069]], "relaxed_in": "r²SCAN", "before_relaxation": {"source": "a calculated one from the Open Quantum Materials Database", "space_group": "I4mm", "cell": {"a": 4.619, "c": 11.943}, "sites": [["Ba", "2a", 0, 0, 0], ["Mg", "4b", 0, 0.5, 0.2432], ["Zn", "2a", 0, 0, 0.3874], ["Ge", "2a", 0, 0, 0.6076]]}}, "notes_on_the_results": {"notes": ["The formation energy is relative to bcc Ba, hcp Mg, hcp Zn and diamond Ge.", "No moments survive from a start with parallel spins. The first, coarse run had moments, which died in the relaxation."]}, "run_times": {"relaxation_and_ground_state": ["The learned potential PET-MAD, first guess at the structure, which DFT may not use (5 atoms): 23 s on 4 vCPUs (AMD EPYC).", "r²SCAN single point, 4 runs (5 atoms): from 10 s (75 k-points, spin-polarised) to 18 s (243 k-points, spin-polarised, light settings) on 4 vCPUs (AMD EPYC), summing to 56 s.", "r²SCAN relaxation, 2 runs (5 atoms, 288 k-points, spin-polarised, 5 steps): 24 to 27 s each on 4 vCPUs (AMD EPYC).", "r²SCAN single point with band energies (5 atoms, 400 k-points, bands at 153 k-points): 22 s on 4 vCPUs (AMD EPYC).", "Together these used 10 vCPU-minutes."]}}